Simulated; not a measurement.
{"step": "Ru(CH3)Cp(CO)2* → RuCp(CO)2* + CH3*", "covered_by": "O*, 16 in the cell, or 10.1 a nm²", "abbreviations": {"Cp": "cyclopentadienyl, C5H5"}, "face": "Ru(0001)", "about": "Part of a network of reactions for the thermal atomic layer deposition of Ru on itself. The slab was cut from the crystal at rev-vdW-DF2's lattice (a = 2.711, c = 4.276 Å), and is 6.4 Å thick, with its lowest 50% of atoms held. In rev-vdW-DF2's tests of this slab with Cl, CO and an adatom, a finer k-mesh than the energies' moved an energy of adsorption by up to 0.01 eV (0.5%), a wider cell (where the site was the same) by 0.01 eV (0.6%), and more held layers by 0.07 eV (3.3%), where the percentages are of those energies' mean size.", "method": "Plane-wave PAW DFT in our DFT code. rev-vdW-DF2 made the structures and vibrations, from starts that learned potentials proposed, and r²SCAN+rVV10, optB88-vdW and RPBE are single points on those structures. optB88-vdW is close kin to rev-vdW-DF2, so their agreement shows little. RPBE has no dispersion, so it binds large fragments too weakly, to the slab and to each other. A star marks what is adsorbed. Energies are electronic, with no zero-point energy unless they say so. PET-MAD ran with D3 dispersion. The slab is Ru100, with its lowest 50 atoms held, in a cell of 1.59 nm² by 27.5 Å, with a dipole correction. Its k-mesh is 2×2 shifted for structures and 3×3 shifted for energies, which are extrapolated from a Gaussian smearing of 0.2 eV. Each energy had a search for lower electronic states. rev-vdW-DF2's also tested for a magnet, and the other methods have spin only where it found one. In a bond or a structure the slab's atoms are marked (s) and the layer's (l), and z is from the slab's highest atom under the layer alone. Atoms count as bonded within 1.22 times the sum of their covalent radii plus 0.1 Å, and hollows of different stacking aren't told apart. Wavenumbers are with the slab held still, so by the reduced mass the stretch of a bond to one of its atoms is too low, by up to about half where that atom is much the lighter. The layer is held still too, so the stretch of a heavy atom's bond to one of its light atoms can be several times too low. The layer's copies are spectators, and whatever the equation names is added to them. Every structure has that same count, which stay whole on the slab but are arranged anew, and its energy is taken against the layer alone, as its own search arranged it, which needn't be the lowest way. What is added can squeeze the spectators into the rest of a small cell, which can cost more than on a wide face at this coverage. Only a metal atom that is added, bare or in a complex, may bond to spectators, and not if one of its ligands is their like. Any other bond to one counts as another species, and so as another step. Whether such a layer would form, or last at a process's temperature, isn't tested here. Each reactant and product is at its lowest found, in a cell of its own with the whole layer. But Ru(CH3)Cp(CO)2* was sought by landing the free molecule, so a lower form may lie behind a barrier. A path may pass through such a form, and the values still count from the given one.", "the_layer_alone_in_rev-vdW-DF2": {"copies_by_their_bonds": {"O to 3 Ru": 16}}, "search": "The learned potential PET-MAD began 18 scans and 40 guesses with the bonds half made, tried tops in 112 further arrangements of the spectators, and refined the lowest. DFT tried 1 of its lowest paths, and a lower one may exist. Moves between sites, of the spectators too, are taken to be faster than the step.", "known_errors": ["Against 15 barriers of small molecules on Ru, Rh, Ir and NiAl, derived from measurements (three are those of functionals that match molecular beams, one of them RPBE), the mean absolute error was 0.41 eV (46% of the mean size) in rev-vdW-DF2, 0.50 (55%) in r²SCAN+rVV10, 0.35 (39%) in optB88-vdW and 0.16 (18%) in RPBE. On average rev-vdW-DF2 put the 7 from the gas 0.56 eV (77%) too low, the 5 splittings on the surface 0.29 eV (31%) too low and the 3 recombinations 0.28 eV (22%) too high. In rev-vdW-DF2, 29 differences between them of over 0.2 eV (0.87 on average) were 58% off, and 86% had the right sign. So rev-vdW-DF2 missed our pass mark (0.2 eV and 25%, with differences under 50% off and 85% right in sign). RPBE met it. Trends between faces are barely tested. No measured case had a halogen, a precursor or a large ligand, or was on Mo or a silicide.", "In all 26 whole reactions that were checked against tabulated enthalpies (of metal halides, carbonyls and RuO₄), all four methods put the way from the gaseous precursor to the film too far uphill, by a mean 1.6 to 1.9 eV a molecule (47% to 57% of the mean size). Their spread doesn't show this error, and how it's shared among the steps is unknown.", "That check is of clean faces. Among spectators only two values were checked, water's binding among O on Ru and CO's barrier to burning among O on Rh (with 0.44 of a layer, against the measured 0.5), and the mean absolute error was 0.18 eV (20% of the mean size) in rev-vdW-DF2, 0.33 (37%) in r²SCAN+rVV10, 0.18 (21%) in optB88-vdW and 0.27 (30%) in RPBE. These are too few for a pass.", "A lower arrangement may exist. A fragment that is no step's reactant has seldom had such a start.", "Of 161 random states and tops on covered faces, a search twice as long from another seed found one lower by over 0.1 eV for 29 (18%), by 1.12 eV at most, and only a higher one for 25. It found one for 1 of the 2 that had none.", "In 14 random cases with no spin in the narrower cells, VASP's r²SCAN+rVV10 gave the saddles' heights over their two ends within 0.008 eV of this program's on average (1.0% of their mean size), and 0.04 eV at worst."], "outcome": "The top is a saddle that was converged on DFT's forces, with a negative curvature along its mode. DFT relaxations from its two sides gave the structures before and after it. Those could stop at 0.05 eV/Å, so either may be a shelf and no true minimum.", "top_above_the_reactants_eV": {"covered": {"rev-vdW-DF2": 1.17, "r²SCAN+rVV10": 1.5, "optB88-vdW": 0.89, "RPBE": -0.02, "range": "1.52 eV, 170% of their mean size (0.61 eV without RPBE)"}, "clean": {"rev-vdW-DF2": 0.43, "r²SCAN+rVV10": 0.42, "optB88-vdW": 0.44, "RPBE": 0.43}}, "top_above_the_free_molecule_eV": {"covered": {"rev-vdW-DF2": -0.07, "r²SCAN+rVV10": -0.33, "optB88-vdW": -0.31, "RPBE": 1.44, "range": "1.77 eV, 329% of their mean size (0.26 eV without RPBE)", "signs": "differ, but only by RPBE's"}, "clean": {"rev-vdW-DF2": -2.4, "r²SCAN+rVV10": -2.91, "optB88-vdW": -2.2, "RPBE": 0.02}}, "rise_of_the_top_from_the_clean_face_eV": {"rev-vdW-DF2": 2.33, "r²SCAN+rVV10": 2.58, "optB88-vdW": 1.89, "RPBE": 1.42, "range": "1.16 eV, 56% of their mean size (0.69 eV without RPBE)", "signs": "agree"}, "rates": {"about": "By transition-state theory, at kT/h over the highest in free energy of the top and the two sides, with no tunnelling, diffusion or count of equivalent paths. Where two fragments meet, a constant is per site, and is to be multiplied by both coverages. The adsorbate's atoms vibrate harmonically on a rigid slab, with imaginary modes and those under 50 cm⁻¹ raised to that, which understates the entropy of what is loosely bound. They leave out the layer's own vibrations and the entropy of its arrangements. The products apart have no energy here, so no rise to them is counted.", "°C": [200, 300, 400], "forward": {"rev-vdW-DF2_zero_point_change_to_the_top_eV": -0.02, "rev-vdW-DF2_prefactor_over_the_top_at_300_°C_per_s": "1.8e+14", "log10_rate_constant_per_s": {"rev-vdW-DF2": [1.9, 4.1, 5.7], "r²SCAN+rVV10": [-1.6, 1.2, 3.2], "optB88-vdW": [4.9, 6.6, 7.8], "RPBE": [13.0, 13.1, 13.1], "range": [14.6, 11.9, 9.9], "range_without_RPBE": [6.5, 5.4, 4.6]}}, "from_the_gas": {"about": "Of an ideal gas that is trapped at every collision, and then either leaves or takes this step, on 15 sites a nm². It assumes a free way to where the path begins, which may be a ready hole in the layer, so the real chance may be orders of magnitude lower.", "collisions_per_site_and_s_at_10_Pa": [5200.0, 4800.0, 4400.0], "log10_chance_per_collision_if_the_way_in_is_free": {"rev-vdW-DF2": [-5.6, -5.6, -5.5], "r²SCAN+rVV10": [-2.8, -3.3, -3.6], "optB88-vdW": [-3.0, -3.4, -3.7], "RPBE": [-23.3, -20.4, -18.3], "range": [20.5, 17.1, 14.7], "range_without_RPBE": [2.8, 2.3, 1.9]}}}, "in_rev-vdW-DF2": {"apart": {"Ru(CH3)Cp(CO)2*": "Ru to 3 Ru; C to 1 Ru; C to 3 Ru; O to 1 Ru"}, "along_the_path": {"before": {"eV_against_the_top_on_the_structures_mesh": -0.2, "parting_Ru1–C2_Å": 2.51, "bonded": "C to 1 Ru"}, "top": {"eV_against_the_top_on_the_structures_mesh": 0.0, "parting_Ru1–C2_Å": 3.06, "bonded": "C to 1 Ru"}, "after": {"eV_against_the_top_on_the_structures_mesh": -0.68, "parting_Ru1–C2_Å": 3.71, "bonded": "C to 1 Ru; Ru to a spectator's O"}}, "at_the_top": {"bonds_to_the_slab_Å": {"C2–Ru(s)": [2.18]}, "own_bonds_Å": {"Ru1–C6": 2.2, "Ru1–C8": 2.17, "C6–C8": 1.44, "Ru1–C10": 2.26, "C8–C10": 1.44, "Ru1–C12": 2.3, "C10–C12": 1.42, "Ru1–C14": 2.27, "C6–C14": 1.43, "C12–C14": 1.44, "Ru1–C16": 1.9, "C16–O17": 1.15, "Ru1–C18": 1.89, "C18–O19": 1.15}, "bader_charge_e": 0.6, "bader_charges_e": {"Ru1": 0.82, "C2": -0.16, "C6": -0.07, "C8": -0.09, "C10": -0.1, "C12": -0.07, "C14": -0.09, "C16": 0.98, "O17": -1.08, "C18": 0.95, "O19": -1.09}, "work_function_eV": {"the_layer_alone": 6.42, "with_it": 4.58}, "wavenumbers_cm-1": "40i 27 36 52 70 74 79 92 108 125 134 241 283 310 344 378 393 430 464 472 498 530 566 580 585 802 807 816 821 832 866 868 923 930 985 1002 1046 1050 1096 1102 1244 1288 1338 1340 1380 1397 1417 1997 2029 2686 3015 3090 3139 3141 3152 3156 3163", "to_the_nearest_spectators_Å": ["H5–O(l) 2.50", "H15–O(l) 2.55", "C2–O(l) 2.59"], "structure_Å": "Ru1 0.00 0.00 4.09; C2 0.45 -2.42 2.28; H3 0.11 -1.36 2.43; H4 -0.13 -3.11 2.91; H5 1.52 -2.53 2.45; C6 1.01 1.72 5.04; H7 0.49 2.66 5.19; C8 0.97 0.59 5.94; H9 0.46 0.56 6.90; C10 1.80 -0.44 5.38; H11 2.00 -1.42 5.82; C12 2.30 0.03 4.14; H13 2.91 -0.53 3.44; C14 1.81 1.36 3.92; H15 2.04 1.99 3.06; C16 -1.48 1.10 3.63; O17 -2.33 1.85 3.49; C18 -1.17 -1.28 4.84; O19 -1.84 -2.03 5.41; Ru(s) -0.32 -2.93 0.29; O(l) 3.66 -2.18 1.21; O(l) 3.66 2.51 1.17; O(l) -1.92 -2.17 1.26"}}, "notes": ["The two faces' tops are bound in unlike ways, so their difference includes a change of path.", "In RPBE the reactant lies above the free molecule at this structure, so barriers and rates from that state mean little there."], "doubts": ["The barrier to getting through the layer from the gas has no estimate here, and may be what limits this step.", "Some of these results are doubtful; see the notes after them."], "notes_on_the_results": {"doubts": ["On PET-MAD 16 of 112 starts of Ru(CH3)Cp(CO)2* on the clean face broke up, so it may split as it lands. Its state is only the lowest that stayed whole."]}, "run_times": ["a search for a fragment's layers with the learned potential PET-MAD (137 atoms): 3,325 s on 16 vCPUs (AMD EPYC).", "anneals by molecular dynamics, and relaxations with a learned potential, and not DFT (116 atoms): 103 s on one shared H100.", "relaxations with a learned potential, and not DFT (116 atoms): 1 s on one shared H100.", "rev-vdW-DF2 relaxation of a slab in our DFT code, 4 runs (116 atoms): 72 to 121 s each on 16 vCPUs (AMD EPYC).", "rev-vdW-DF2 single point on a slab in our DFT code, with a search for lower electronic states, 4 runs (116 to 135 atoms): 77 to 3,030 s each on 16 vCPUs (AMD EPYC, Intel Xeon).", "a search for a fragment's poses with the learned potential PET-MAD (119 atoms): 1,992 s on 16 vCPUs (Intel Xeon).", "a search for a step's saddles with the learned potential PET-MAD, 2 runs (119 to 135 atoms): 2,240 to 2,286 s each on 16 vCPUs (AMD EPYC, Intel Xeon).", "a search for a fragment's poses among spectators with the learned potential PET-MAD (135 atoms): 1,080 s on 16 vCPUs (AMD EPYC).", "rev-vdW-DF2 search for a saddle and its ends in our DFT code, with the learned potential PET-MAD choosing the steps (135 atoms): 1,451 s on 16 vCPUs (AMD EPYC).", "r²SCAN+rVV10 single point on a slab in our DFT code, with a search for lower electronic states, 2 runs (116 to 135 atoms): 572 to 975 s each on 16 vCPUs (AMD EPYC, Intel Xeon).", "optB88-vdW single point on a slab in our DFT code, with a search for lower electronic states, 2 runs (116 to 135 atoms): 109 to 490 s each on 16 vCPUs (AMD EPYC, Intel Xeon).", "RPBE single point on a slab in our DFT code, with a search for lower electronic states, 2 runs (116 to 135 atoms): 77 to 197 s each on 16 vCPUs (AMD EPYC, Intel Xeon).", "rev-vdW-DF2 force constants of an adsorbate by finite differences in our DFT code, 4 runs (135 atoms): 1,300 to 3,024 s each on 16 vCPUs (AMD EPYC, Intel Xeon)."]}